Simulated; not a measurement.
{"formula": "Sr2InNbO6", "space_group": "P2_1/c", "property": "phonon spectrum", "method": {"name": "harmonic phonons by finite displacements in r²SCAN", "program": "The DFT code for the forces and phonopy 4.13 for the interpolation, with our own scripts for the force constants and sums", "known_error": "In our tests of r²SCAN on insulators without moments, the highest optical frequency at Γ, without any longitudinal shift, was typically 1.3% from the measured one (91 crystals) and the entropy at 298 K 1.2% (62), with nine in ten within about 6 and 4%, but one soft polar mode was 30% too low."}, "notes": ["The force constants are from frozen waves at 8 distinct wavevectors, on a superlattice that is at least 11 Å across.", "The LO–TO splitting is from Born charges and ε∞ found by perturbation theory with r²SCAN.", "The sums over the modes are given whether or not the crystal survives to each temperature, and leave out anharmonicity and thermal expansion.", "An instability between the calculated wavevectors could be missed, as could a weak one to a uniform strain.", "The Debye temperature is that of a Debye spectrum with the same mean frequency, and can lie far from the usual one, which rests on the sound waves.", "The dispersion's lines are in the reciprocal axes of the conventional cell, and run from Γ up to the wave that doubles the primitive cell. A point with * is interpolated, which is least sure for the lowest branches, and can make a real mode imaginary. At ζ = 0 the longitudinal modes have their shift for that direction.", "Wavevectors q are in the reciprocal axes of the conventional cell.", "The remaining notes are on the crystal's structure and ground state.", "In a wide-gap oxide of Ti, V, Nb, Ta, Mo or W, the gap in r²SCAN is typically 0 to 15% below the measured edge of absorption, by our tests."], "caution": "The crystal's structure or ground state is in some doubt; see the notes after the results.", "values": {"has_imaginary_modes": false, "highest_frequency_cm-1": 792, "optical_frequencies_at_gamma_cm-1": [92, 97, 97, 105, 110, 114, 115, 124, 132, 133, 136, 138, 140, 144, 146, 151, 162, 171, 196, 203, 210, 211, 216, 221, 229, 249, 253, 256, 262, 273, 276, 293, 309, 317, 319, 328, 335, 361, 372, 385, 400, 411, 417, 444, 446, 524, 525, 531, 547, 555, 563, 566, 570, 573, 707, 773, 792], "frequencies_at_zone_boundary_cm-1": {"q = (0, 0, 1/2)": [67, 67, 68, 68, 104, 104, 109, 109, 119, 119, 123, 123, 129, 129, 146, 146, 162, 162, 171, 171, 175, 175, 204, 204, 222, 222, 225, 225, 246, 246, 262, 262, 277, 277, 307, 307, 320, 320, 336, 336, 387, 387, 404, 404, 429, 429, 434, 434, 526, 526, 543, 543, 552, 552, 570, 570, 721, 721, 785, 785], "q = (1/2, 1/2, 1/2)": [70, 70, 91, 91, 92, 92, 109, 109, 109, 109, 120, 120, 130, 130, 138, 138, 139, 139, 185, 185, 201, 201, 209, 209, 228, 228, 230, 230, 254, 254, 272, 272, 273, 273, 315, 315, 338, 338, 366, 366, 370, 370, 377, 377, 445, 445, 448, 448, 530, 530, 555, 555, 558, 558, 569, 569, 705, 705, 774, 774], "q = (1/2, 0, 0)": [76, 78, 85, 86, 91, 92, 100, 105, 107, 108, 112, 119, 144, 145, 158, 162, 165, 183, 186, 187, 189, 199, 199, 201, 206, 213, 227, 227, 227, 229, 270, 272, 276, 287, 295, 309, 328, 333, 339, 344, 357, 361, 388, 392, 441, 445, 451, 453, 477, 478, 488, 488, 579, 583, 587, 596, 740, 742, 783, 784], "q = (1/2, 0, 1/2)": [78, 78, 86, 86, 95, 95, 105, 105, 107, 107, 129, 129, 132, 132, 154, 154, 163, 163, 180, 180, 189, 189, 194, 194, 218, 218, 227, 227, 254, 254, 261, 261, 275, 275, 317, 317, 328, 328, 342, 342, 366, 366, 389, 389, 443, 443, 452, 452, 477, 477, 539, 539, 563, 563, 584, 584, 730, 730, 782, 782], "q = (0, 1/2, 1/2)": [80, 80, 82, 82, 93, 93, 99, 99, 110, 110, 117, 117, 159, 159, 165, 165, 178, 178, 185, 185, 198, 198, 208, 208, 212, 212, 224, 224, 247, 247, 268, 268, 273, 273, 298, 298, 337, 337, 350, 350, 370, 370, 390, 390, 428, 428, 438, 438, 481, 481, 489, 489, 587, 587, 591, 591, 741, 741, 782, 782], "q = (0, 1/2, 0)": [87, 87, 87, 87, 93, 93, 100, 100, 107, 107, 126, 126, 134, 134, 168, 168, 172, 172, 179, 179, 186, 186, 203, 203, 219, 219, 244, 244, 251, 251, 265, 265, 290, 290, 301, 301, 323, 323, 342, 342, 381, 381, 393, 393, 421, 421, 442, 442, 488, 488, 537, 537, 563, 563, 590, 590, 730, 730, 781, 781], "q = (1/2, 1/2, 0)": [87, 87, 88, 88, 95, 95, 97, 97, 110, 110, 115, 115, 133, 133, 136, 136, 184, 184, 185, 185, 194, 194, 196, 196, 228, 228, 235, 235, 256, 256, 271, 271, 293, 293, 310, 310, 339, 339, 353, 353, 370, 370, 372, 372, 443, 443, 449, 449, 500, 500, 556, 556, 563, 563, 573, 573, 719, 719, 774, 774]}, "dispersion_cm-1": {"(ζ, 0, 0)": {"ζ = 0": [0, 0, 0, 92, 97, 98, 105, 110, 114, 116, 124, 132, 133, 138, 140, 141, 144, 146, 156, 162, 171, 196, 204, 211, 216, 221, 229, 249, 251, 253, 259, 262, 276, 279, 293, 309, 317, 324, 335, 361, 372, 385, 400, 411, 417, 440, 444, 446, 524, 525, 531, 548, 555, 563, 567, 570, 707, 731, 773, 792], "ζ = 1/4*": [59, 59, 85, 91, 99, 100, 103, 111, 111, 115, 125, 128, 128, 139, 144, 145, 151, 158, 164, 170, 175, 197, 199, 210, 217, 221, 226, 241, 246, 250, 263, 264, 274, 281, 307, 307, 317, 328, 343, 345, 364, 377, 393, 404, 429, 445, 447, 448, 494, 497, 514, 530, 569, 573, 573, 582, 726, 737, 777, 790], "ζ = 1/2": [76, 78, 85, 86, 91, 92, 100, 105, 107, 108, 112, 119, 144, 145, 158, 162, 165, 183, 186, 187, 189, 199, 199, 201, 206, 213, 227, 227, 227, 229, 270, 272, 276, 287, 295, 309, 328, 333, 339, 344, 357, 361, 388, 392, 441, 445, 451, 453, 477, 478, 488, 488, 579, 583, 587, 596, 740, 742, 783, 784]}, "(0, ζ, 0)": {"ζ = 0": [0, 0, 0, 92, 97, 97, 107, 110, 114, 115, 125, 132, 133, 136, 138, 140, 146, 151, 155, 162, 171, 203, 208, 210, 211, 221, 229, 240, 253, 255, 256, 267, 273, 276, 300, 317, 319, 328, 335, 361, 372, 383, 400, 411, 413, 417, 444, 449, 524, 525, 531, 547, 562, 566, 570, 573, 707, 726, 773, 792], "ζ = 1/4*": [50, 53, 79, 88, 98, 100, 102, 109, 113, 115, 122, 128, 130, 137, 143, 146, 156, 164, 165, 174, 179, 201, 202, 210, 211, 224, 232, 248, 254, 256, 262, 269, 276, 284, 297, 310, 322, 325, 331, 364, 371, 374, 404, 408, 409, 419, 444, 447, 500, 506, 531, 543, 564, 565, 583, 583, 718, 728, 773, 790], "ζ = 1/2": [87, 87, 87, 87, 93, 93, 100, 100, 107, 107, 126, 126, 134, 134, 168, 168, 172, 172, 179, 179, 186, 186, 203, 203, 219, 219, 244, 244, 251, 251, 265, 265, 290, 290, 301, 301, 323, 323, 342, 342, 381, 381, 393, 393, 421, 421, 442, 442, 488, 488, 537, 537, 563, 563, 590, 590, 730, 730, 781, 781]}, "(0, 0, ζ)": {"ζ = 0": [0, 0, 0, 92, 97, 97, 105, 110, 114, 118, 124, 132, 133, 138, 140, 144, 146, 150, 152, 162, 171, 196, 209, 211, 215, 216, 229, 248, 249, 253, 262, 264, 276, 278, 293, 309, 318, 327, 335, 361, 371, 385, 400, 411, 417, 427, 444, 446, 524, 525, 531, 547, 555, 563, 570, 573, 707, 731, 773, 792], "ζ = 1/4*": [37, 38, 67, 88, 88, 102, 105, 106, 108, 123, 126, 129, 132, 141, 146, 148, 150, 157, 158, 163, 169, 193, 200, 211, 213, 218, 228, 240, 246, 256, 261, 262, 276, 277, 298, 312, 315, 326, 330, 352, 376, 391, 398, 413, 417, 428, 440, 442, 526, 526, 533, 549, 553, 558, 569, 572, 711, 728, 777, 791], "ζ = 1/2": [67, 67, 68, 68, 104, 104, 109, 109, 119, 119, 123, 123, 129, 129, 146, 146, 162, 162, 171, 171, 175, 175, 204, 204, 222, 222, 225, 225, 246, 246, 262, 262, 277, 277, 307, 307, 320, 320, 336, 336, 387, 387, 404, 404, 429, 429, 434, 434, 526, 526, 543, 543, 552, 552, 570, 570, 721, 721, 785, 785]}}, "density_of_states": {"bin_width_cm-1": 40, "percent_of_modes": [0, 3, 15, 9, 11, 9, 9, 5, 6, 6, 3, 4, 4, 3, 6, 0, 0, 1, 3, 3]}, "mean_frequency_cm-1": 306, "mean_frequency_by_element_cm-1": {"Sr": 129, "In": 186, "Nb": 258, "O": 392}, "debye_temperature_of_the_mean_frequency_K": 586, "widest_gap_cm-1": 109, "branch_groups": [{"branches": 48, "range_cm-1": [0, 454], "kinetic_energy_percent": {"O": 51, "Sr": 25, "In": 12, "Nb": 12}}, {"branches": 8, "range_cm-1": [477, 596], "kinetic_energy_percent": {"O": 97}}, {"branches": 2, "range_cm-1": [705, 742], "kinetic_energy_percent": {"O": 93}}, {"branches": 2, "range_cm-1": [773, 792], "kinetic_energy_percent": {"O": 99}}], "zero_point_energy_meV_per_atom": 56.8, "vibrational_free_energy_meV_per_atom": {"50 K": 57, "100 K": 55, "200 K": 43, "298 K": 23, "600 K": -75, "1000 K": -262}, "vibrational_entropy_J_per_K_mol_atoms": {"50 K": 1.6, "100 K": 6.2, "200 K": 15.5, "298 K": 23.0, "600 K": 38.5, "1000 K": 50.8}, "isochoric_heat_capacity_J_per_K_mol_atoms": {"50 K": 3.9, "100 K": 9.8, "200 K": 17.0, "298 K": 20.3, "600 K": 23.5, "1000 K": 24.4}, "isochoric_specific_heat_at_298_K_J_per_g_K": 0.424, "mean_on_site_force_constant_N_per_m": {"Sr": 106, "In": 282, "Nb": 460, "O": 177}, "rms_displacement_along_one_axis_at_298_K_Å": {"Sr": 0.087, "In": 0.059, "Nb": 0.057, "O": 0.09}, "rms_displacement_along_one_axis_at_0_K_Å": {"Sr": 0.042, "In": 0.031, "Nb": 0.031, "O": 0.06}, "rms_displacement_by_axis_at_298_K_Å": {"Sr": {"a": 0.085, "b": 0.089, "c": 0.085}, "In": {"a": 0.06, "b": 0.059, "c": 0.059}, "Nb": {"a": 0.057, "b": 0.057, "c": 0.057}, "O": {"a": 0.087, "b": 0.092, "c": 0.089}}}, "structure": {"cell": {"a": 5.734, "b": 5.769, "c": 9.947, "beta": 125.29}, "sites": [["Sr", "4e", 0.2435, 0.0303, 0.7496], ["In", "2a", 0, 0, 0], ["Nb", "2d", 0.5, 0, 0.5], ["O", "4e", 0.1909, 0.206, 0.4646], ["O", "4e", 0.2579, 0.7257, 0.4623], ["O", "4e", 0.33, 0.0162, 0.2605]], "relaxed_in": "r²SCAN", "starting_structure": "a measured one from the Crystallography Open Database"}, "ground_state": {"method": "r²SCAN", "program": "dft", "energy_above_hull_meV_per_atom": 0, "magnetic_order": "none"}, "notes_on_the_results": {"notes": ["The optical frequencies at Γ are without the shift of the longitudinal modes, which takes none above the highest.", "The zone's boundary is listed only where a wave doubles the cell. The softest mode there has 47% of its kinetic energy on Sr, 22% on In, 16% on Nb and 15% on O. Sr moves furthest.", "The remaining notes are on the crystal's structure and ground state.", "Learned potentials relaxed some other structures of this formula and put them higher, and DFT didn't calculate them, so one may still be lower."]}, "run_times": {"this_property": ["r²SCAN single point, 37 runs (20 atoms, 32 k-points): 14 to 25 s each on 4 vCPUs (AMD EPYC), summing to 12 min.", "r²SCAN single point, 108 runs (40 atoms, 16 k-points): 11 to 23 s each on 16 vCPUs, summing to 27 min.", "r²SCAN DFPT permittivity and Born charges with their ground state (20 atoms, 36 k-points, further k-points of its own for the field's response): 18 s on 16 vCPUs (AMD EPYC).", "phonopy, phonon spectrum and thermal properties from given force constants (20 atoms): 6 s on 4 vCPUs (AMD EPYC).", "phonopy, phonon density of states from given force constants (20 atoms): 3 s on 4 vCPUs (AMD EPYC).", "phonopy, phonon dispersion from given force constants (20 atoms): 2 s on 4 vCPUs (AMD EPYC).", "Together these used 8.1 vCPU-hours."]}}